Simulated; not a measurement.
{"formula": "VWPt2", "space_group": "Cmmm", "property": "relaxed structure and formation energy", "method": {"name": "r²SCAN", "program": "dft", "known_error": "On magnetic metals in our tests, it missed measured formation enthalpies by 0.08 eV per atom and volumes by 2% on average. Its competing phases and elements may have used any of our builds. Put on one zero, their energies agreed within 0.13 meV per atom in nine of ten, but about one magnetic run in fifty ended in another state."}, "notes": ["A learned potential took the relaxation's first steps, and DFT finished it. No distortion of lower symmetry was looked for, except any that an order of spins or orbitals brings, so the crystal may be unstable against one.", "The values with spin–orbit coupling rest on a further run, with no atom moved and the spins started along c. All the others leave it out.", "The hull is built from a list of measured and predicted phases of these elements, in the same method. Most of those were relaxed by a learned potential and then loosely by DFT, which in a few left the potential's cell as it was.", "In our tests the cohesive energies of 22 transition metals missed by 0.4 eV per atom on average, and a compound carries its elements' errors in proportion.", "The states at the Fermi level are averaged over about 0.1 eV.", "The formation energy is relative to bcc V, bcc W and fcc Pt.", "Our list of phases has no other structure of this formula, so none was compared.", "r²SCAN can give a metal moments that are too large, or that the real one lacks, and can choose the wrong order."], "values": {"formation_energy_eV_per_atom": -0.419, "energy_above_hull_meV_per_atom": 50, "cohesive_energy_eV_per_atom": 6.42, "band_gap_eV": 0.0, "states_at_fermi_level_per_eV_per_atom": 0.56, "unenhanced_sommerfeld_coefficient_mJ_per_K2_per_mol_of_atoms": 1.32, "density_g_per_cm3": 17.54, "volume_Å3_per_atom": 14.79, "magnetic_order": "antiferromagnetic", "kind_of_order_is_decided_in_this_method": true, "net_moment_μB_per_formula_unit": 0.0, "formation_energy_with_spin_orbit_eV_per_atom": -0.41, "band_gap_with_spin_orbit_eV": 0.0, "states_at_fermi_level_with_spin_orbit_per_eV_per_atom": 0.56, "dimensions_of_bonding": 3, "is_polar": false, "nearest_neighbours_Å": {"Pt–Pt": 2.7, "V–W": 2.7}, "neighbours": {"V": "2 W at 2.70 Å, 2 V at 2.71 Å and 8 Pt at 2.78 Å [cuboctahedron]", "W": "2 V at 2.70 Å, 2 W at 2.71 Å and 8 Pt at 2.78 Å [cuboctahedron]", "Pt": "4 Pt (2 at 2.70 and 2 at 2.71 Å), 4 V at 2.78 Å and 4 W at 2.78 Å [cuboctahedron]"}, "lowest_mixture_of_other_formulas": [{"formula": "VPt", "space_group": "Pmma", "share_of_atoms": 0.5, "formation_energy_eV_per_atom": -0.678, "structure_is_from": "the Materials Project"}, {"formula": "WPt2", "space_group": "Immm", "share_of_atoms": 0.375, "formation_energy_eV_per_atom": -0.348, "structure_is_from": "the Materials Project"}, {"formula": "W", "share_of_atoms": 0.125}], "energy_above_that_mixture_meV_per_atom": 50}, "structure": {"cell": {"a": 5.408, "b": 8.074, "c": 2.711}, "sites": [["V", "2a", 0, 0, 0], ["W", "2b", 0.5, 0, 0], ["Pt", "4f", 0.25, 0.25, 0.5]], "relaxed_in": "r²SCAN", "before_relaxation": {"source": "a calculated one from the Alexandria database", "space_group": "Cmmm", "cell": {"a": 5.429, "b": 8.104, "c": 2.726}, "sites": [["V", "2a", 0, 0, 0], ["W", "2b", 0.5, 0, 0], ["Pt", "4f", 0.25, 0.25, 0.5]]}}, "run_times": {"relaxation_and_ground_state": ["The learned potential PET-OMat, first guess at the structure, which DFT may not use (4 atoms): 20 s on 4 vCPUs (AMD EPYC).", "r²SCAN single point, 7 runs: from 5 s (4 atoms, 144 k-points, spin-polarised) to 20 s (8 atoms, 384 k-points, spin-polarised, light settings) on 4 vCPUs, summing to 73 s.", "r²SCAN single point, 6 runs (spin-polarised): from 10 s (8 atoms, 384 k-points, light settings) to 18 s (16 atoms, 192 k-points, light settings) on 16 vCPUs (AMD EPYC), summing to 80 s.", "r²SCAN relaxation, 6 runs (spin-polarised): from 8 s (4 atoms, 600 k-points, 5 steps) to 33 s (4 atoms, 3,456 k-points, 5 steps) on 16 vCPUs (AMD EPYC), summing to 1.8 min.", "r²SCAN single point with band energies (8 atoms, 9×9×9 k-mesh, bands at 280 k-points, spin-polarised): 19 s on 16 vCPUs (AMD EPYC).", "r²SCAN single point with density of states (8 atoms, 6×6×6 k-mesh, 12×12×12 k-mesh for the density of states, spin-polarised): 15 s on 16 vCPUs (AMD EPYC).", "r²SCAN+SOC single point with density of states (8 atoms, 6×6×6 k-mesh, 12×12×12 k-mesh for the density of states): 61 s on 16 vCPUs (AMD EPYC).", "Together these used 81 vCPU-minutes."]}}